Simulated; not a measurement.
{"title": "H• breaking the last Ge–Ge back bond of (*Ge)GeH₂Cl, on Ge(111), with one H on each top Ge atom", "sort": "a radical's attack on the last back bond", "process": "chemical etching, by neutral molecules or atoms in a vacuum, with no ions, light or solvent", "equation": "(*Ge)GeH₂Cl + H(g) → *Ge• + GeH₃Cl(g)", "notation": "A star marks an atom that is bound to the rest of the solid, a dot a dangling bond, and (g) one molecule or atom in the gas.", "surface": "Ge(111), with one H on each top Ge atom. In place of one H, a further Ge atom with H, H and Cl was bound to the surface.", "molecules": ["H, hydrogen atom"], "series": [{"series": "A radical breaks one of a surface atom's bonds (the etchant: H; the surface: Ge(111), with one H on each top Ge atom; the site: 1; the bond: to *Ge (a back bond); the atom's bonds to the solid: 1; the atom that the radical attacks: the reacting one; the added atom: Ge)", "what_changes": "the atom's end groups", "here": "H₂Cl"}], "method": {"slab": "The slab was cut from the bulk crystal, with 3 bilayers and an H-capped back. The lowest bilayer and its H are held. For this record DFT relaxed all but the 27 held atoms of the slab's 75 (Ge₅₅H₁₉Cl), in a periodic cell of 12.00 by 12.00 Å at 120° (1.25 nm²) that is 27.5 Å high.", "dft": "Plane-wave PAW DFT, with a cutoff of 510 eV (around which the plane waves fade out), a 2×2 mesh of k-points shifted from Γ by 0.5 and 0.5 of a step, Gaussian smearing of 0.01 eV and a dipole correction. Each gas is one molecule in a box, at the same cutoff. Structures were converged on r²SCAN+rVV10's own forces, to 0.03 eV/Å unless a doubt says otherwise, by our optimiser, in which a learned potential only chooses the next point. Each energy is then a single point with a search for lower electronic states, magnetic ones included. The values in HSE06-D3(BJ), rev-vdW-DF2 and RPBE are such single points on r²SCAN+rVV10's structures, and not those methods' own minima or saddles. RPBE has no dispersion term, so can put a state that dispersion binds, as it does a large adsorbed molecule, far too high.", "search": "Paths were searched with the potential PET-MAD (PET-MAD-S 1.6, learned from r²SCAN without spin), with D3(BJ) added. From 1 choice of reacting atoms it relaxed 80 poses with the bonds half made, tried to climb from 3 of them to saddles, and drove the bonds from 10 other starts, and found 10 paths, repeats included. 2 of the lowest paths were then tried in DFT. The record gives one that runs downhill from the gas if there is one, and otherwise the lowest, preferring those without side reactions. Each saddle has a negative curvature in DFT, and was followed down on both sides. A lower path, or another reaction altogether, may exist. Any barrier between the gas and the path's start wasn't searched for in DFT. Beside those counts, a second search from 23 new starts, with another learned potential, offered DFT one further path. Paths that begin after some other reaction were refused. The lowest product was also sought by a second search, from new starts.", "clusters": "A value “on a cluster” is the slab's in HSE06-D3(BJ), plus the named method's less HSE06-D3(BJ)'s on H12ClGe5, which is cut from each structure around the reacting atoms, with H on its 9 cut bonds. A gas is its own cluster. Those runs are the DFT code's, all-electron and scalar-relativistic, with the functionals in x2c-TZVPPall with added diffuse functions, and with no counterpoise correction. CCSD(T) is on restricted Hartree–Fock orbitals, with a frozen core and frozen natural orbitals, in x2c-TZVPPall, and MP2 adds the step to x2c-QZVPPall with diffuse functions, without extrapolating. Whatever the cluster leaves out, such as most of a molecule's binding by dispersion, stays the hybrid's. As a test of the cut, the change from r²SCAN+rVV10 to HSE06-D3(BJ) in the reaction energy differs by 0.11 eV between cluster and slab, or 12% of that value.", "zero_point_terms": "They are harmonic, from the vibrations of 9 atoms at and around the reacting bonds, with all the others held.", "warnings": "The optimiser's points go through the program's interface for dynamics, which can warn of a trajectory's energy whenever the search jumps to an unrelated structure. A real change of electronic state at a given structure shows against its single point, and is then listed as a doubt."}, "known_errors": ["For five abstractions of H from silanes and germane by H or Br atoms in the gas, whose measured activation energies are 0.03 to 0.22 eV, r²SCAN+rVV10 and HSE06-D3(BJ) gave no barrier, and CCSD(T) on r²SCAN+rVV10's paths was 67% too low, so all missed our mark. The highest step of one atom's removal didn't predict the measured activation energies of eight whole etches of Si and SiO₂, and missed our mark. Three of those, all by halogens or their atoms, had a stage for which no path to a stable product was found, and the other five were off by 0.8 eV on average (about 80%).", "In a random 44 steps with a whole barrier, a harder search from another seed moved that by a mean 0.04 eV (3%), and lowered no highest saddle by over 0.05 eV, but in two it found only a barrier 0.3 or 0.5 eV (5 or 48%) higher. Of eight with a partial or stray path, it lowered one by 1.05 eV (75% of those barriers' mean). Of 11 with no barrier, it gave a saddle in one. ", "Energies are electronic ones, extrapolated to no smearing, with no zero-point, thermal or entropy terms and no spin–orbit coupling. They hold for this slab and coverage, and the slab's size wasn't varied for this case.", "A radical's barrier depends on the side from which it comes, and even a harder search can miss the best side. "], "doubts": ["Semilocal DFT spreads an unpaired electron too widely, which usually lowers a radical's barriers, and can remove them."], "reacting_bonds": {"mechanism_searched": "The radical binds to the reacting Ge atom, and the bond parts. An attack on the bond's other atom is another step.", "site_and_mechanism": "directly", "bonds_to_form": ["Ge72–H76"], "bonds_to_break": ["Ge72–Ge46"]}, "outcome": "One saddle was found on the path. The step's largest rise is from the path's end to the products apart.", "values": [{"quantity": "barrier", "definition": "The energy of the saddle less that of the path's start. That minimum lies above the reactants apart in ωB97M-V on a cluster, so there the rise from the gas is larger.", "eV": {"r²SCAN+rVV10": 0.06, "CCSD(T) on a cluster": 0.3, "HSE06-D3(BJ)": 0.18, "rev-vdW-DF2": 0.01, "RPBE": 0.14, "ωB97M-V on a cluster": 0.27}, "agreement": "The slab's 3 methods with dispersion span 0.17 eV.", "zero_point_term_to_add_eV": {"r²SCAN+rVV10": 0.02}}, {"quantity": "saddle's energy from the gas", "definition": "The energy of the saddle less that of the reactants apart. It's negative where the saddle lies below the gas's level.", "eV": {"r²SCAN+rVV10": 0.01, "CCSD(T) on a cluster": 0.29, "HSE06-D3(BJ)": 0.17, "rev-vdW-DF2": -0.04, "RPBE": 0.18, "ωB97M-V on a cluster": 0.31}, "agreement": "The slab's 3 methods with dispersion disagree on the sign, and span 0.21 eV.", "zero_point_term_to_add_eV": {"r²SCAN+rVV10": 0.04}}, {"quantity": "reverse barrier", "definition": "The energy of the saddle less that of the path's end.", "eV": {"r²SCAN+rVV10": 1.23, "CCSD(T) on a cluster": 1.44, "HSE06-D3(BJ)": 1.28, "rev-vdW-DF2": 1.32, "RPBE": 1.47, "ωB97M-V on a cluster": 1.53}, "agreement": "The slab's 3 methods with dispersion span 0.09 eV, or 7% of r²SCAN+rVV10's value.", "zero_point_term_to_add_eV": {"r²SCAN+rVV10": -0.16}}, {"quantity": "largest rise", "definition": "Each method's own largest rise from one state to a later one, between the reactants and the products, among the states that it calculated. In r²SCAN+rVV10 it's from the path's end to the products apart.", "eV": {"r²SCAN+rVV10": 0.26, "CCSD(T) on a cluster": 0.34, "HSE06-D3(BJ)": 0.4, "rev-vdW-DF2": 0.26, "RPBE": 0.18, "ωB97M-V on a cluster": 0.36}, "agreement": "The slab's 3 methods with dispersion span 0.14 eV, or 54% of r²SCAN+rVV10's value.", "zero_point_term_to_add_eV": {"r²SCAN+rVV10": -0.01}}, {"quantity": "adsorption energy", "definition": "The energy of the path's start less that of the reactants apart. It's negative where the gas binds, before it reacts. Only places near the reacting sites were searched.", "eV": {"r²SCAN+rVV10": -0.05, "CCSD(T) on a cluster": 0.0, "HSE06-D3(BJ)": -0.01, "rev-vdW-DF2": -0.04, "RPBE": 0.04, "ωB97M-V on a cluster": 0.04}, "agreement": "The slab's 3 methods with dispersion agree on the sign, and span 0.04 eV. RPBE, without dispersion, has the opposite sign to r²SCAN+rVV10. ωB97M-V on a cluster has the opposite sign to r²SCAN+rVV10.", "zero_point_term_to_add_eV": {"r²SCAN+rVV10": 0.02}}, {"quantity": "reaction energy", "definition": "The energy of the products apart less that of the reactants apart. It's negative where the step releases energy. The surface after was relaxed from this path's end, and may not be in its lowest form.", "eV": {"r²SCAN+rVV10": -0.95, "CCSD(T) on a cluster": -0.8, "HSE06-D3(BJ)": -0.71, "rev-vdW-DF2": -1.1, "RPBE": -1.44, "ωB97M-V on a cluster": -0.86}, "agreement": "The slab's 3 methods with dispersion agree on the sign, and span 0.39 eV, or 41% of r²SCAN+rVV10's value. RPBE, without dispersion, has the same sign as r²SCAN+rVV10.", "zero_point_term_to_add_eV": {"r²SCAN+rVV10": 0.19}}, {"quantity": "reaction energy before anything leaves", "definition": "The energy of the path's end less that of the reactants apart.", "eV": {"r²SCAN+rVV10": -1.22, "CCSD(T) on a cluster": -1.15, "HSE06-D3(BJ)": -1.11, "rev-vdW-DF2": -1.36, "RPBE": -1.3, "ωB97M-V on a cluster": -1.22}, "agreement": "The slab's 3 methods with dispersion agree on the sign, and span 0.25 eV, or 20% of r²SCAN+rVV10's value. RPBE, without dispersion, has the same sign as r²SCAN+rVV10.", "zero_point_term_to_add_eV": {"r²SCAN+rVV10": 0.2}}, {"quantity": "desorption energy of what leaves", "definition": "The energy of the products apart less that of the path's end. It includes the surface's relaxation afterwards, and no barrier to it was searched for.", "eV": {"r²SCAN+rVV10": 0.26, "CCSD(T) on a cluster": 0.34, "HSE06-D3(BJ)": 0.4, "rev-vdW-DF2": 0.26, "RPBE": -0.14, "ωB97M-V on a cluster": 0.36}, "agreement": "The slab's 3 methods with dispersion agree on the sign, and span 0.14 eV, or 54% of r²SCAN+rVV10's value. RPBE, without dispersion, has the opposite sign to r²SCAN+rVV10.", "zero_point_term_to_add_eV": {"r²SCAN+rVV10": -0.01}}], "rate_constants": {"about": "log₁₀ of rates in s⁻¹ over one saddle at one site, by harmonic transition-state theory. Each takes its method's energies, and r²SCAN+rVV10's quantum vibrations of the atoms that the zero-point terms cover, with those under 50 cm⁻¹ raised to that. The spread is that of the methods with dispersion. It isn't the whole error, since tunnelling, other paths, anharmonic motion and the other atoms' entropy are left out. None is given where a barrier is too low for the theory, or from a molecule that the method binds by under 3kT. They haven't been checked against measurements, and aren't rates of growth or etching.", "tables": [{"of": "From the gas over the saddle. It's for a free site and an ideal gas at 1 Torr, and holds while adsorbed molecules mostly desorb again. None is given where they would mostly fill the site.", "rates": [{"celsius": 25, "log10_per_second": {"r²SCAN+rVV10": 4.6, "CCSD(T) on a cluster": -0.1, "HSE06-D3(BJ)": 2.0, "rev-vdW-DF2": 5.5, "RPBE": 1.8, "ωB97M-V on a cluster": -0.4}, "spread_in_decades": 5.9}, {"celsius": 250, "log10_per_second": {"r²SCAN+rVV10": 4.9, "CCSD(T) on a cluster": 2.2, "HSE06-D3(BJ)": 3.4, "rev-vdW-DF2": 5.4, "RPBE": 3.3, "ωB97M-V on a cluster": 2.0}, "spread_in_decades": 3.4}, {"celsius": 600, "log10_per_second": {"r²SCAN+rVV10": 5.1, "CCSD(T) on a cluster": 3.4, "HSE06-D3(BJ)": 4.1, "rev-vdW-DF2": 5.3, "RPBE": 4.1, "ωB97M-V on a cluster": 3.3}, "spread_in_decades": 2.0}]}, {"of": "Backwards from the path's end over the saddle. The molecule can desorb instead, so this doesn't rank gases by how readily they react.", "rates": [{"celsius": 25, "log10_per_second": {"r²SCAN+rVV10": -5.9, "CCSD(T) on a cluster": -9.4, "HSE06-D3(BJ)": -6.7, "rev-vdW-DF2": -7.4, "RPBE": null, "ωB97M-V on a cluster": -11.0}, "spread_in_decades": 5.1}, {"celsius": 250, "log10_per_second": {"r²SCAN+rVV10": 2.1, "CCSD(T) on a cluster": 0.1, "HSE06-D3(BJ)": 1.6, "rev-vdW-DF2": 1.2, "RPBE": null, "ωB97M-V on a cluster": -0.8}, "spread_in_decades": 2.9}, {"celsius": 600, "log10_per_second": {"r²SCAN+rVV10": 6.4, "CCSD(T) on a cluster": 5.2, "HSE06-D3(BJ)": 6.1, "rev-vdW-DF2": 5.9, "RPBE": null, "ωB97M-V on a cluster": 4.7}, "spread_in_decades": 1.7}]}]}, "notes": ["A separate search over sites and conformers found no product of this equation alone that lies more than 0.05 eV below this path's.", "In the potential, 10 of the 10 paths that were found reached the product with no saddle."], "states": {"about": "All of these are r²SCAN+rVV10's, unless a key names another method. An atom's number is its place in the cell, and a bonded neighbour is any atom within about 1.3 times the sum of the covalent radii, which at a saddle can be a mere contact. Energies count from the surface before the step, with any arriving gas far away. An imaginary wavenumber is from DFT's curvature along a direction that the optimiser's model gave, so its size is a lower limit. Stiff vibrations are the harmonic ones above 1300 cm⁻¹, of the atoms around the reacting bonds alone. Bader's charges are left out where their basins were doubtful, and on a slab with covalent bonds between like atoms, where their signs can mislead. Löwdin's are on another scale, and are too positive by the electrons that their orbitals miss, as their mean shows. Atoms' moments are Hirshfeld's. A slab's gap and edges are those of the whole thin slab at its k-points, surface states and underside included, so they aren't the material's own. Those points omit Γ, so they can overstate even the slab's gap, and serve only to compare states. Where a molecule has no bound empty level, its LUMO is a state of its box. The dipole is the whole cell's, and is positive where its positive end is on top.", "in_order": [{"state": "the surface before the step", "is": "a minimum", "lengths_Å": {"Ge72–Ge46": 2.42}, "stiff_vibrations_per_cm": [2108, 2127], "bonded_neighbours_Å": {"Ge46": "Ge72 2.42, Ge40 2.44, Ge39 2.44, Ge37 2.44", "Ge72": "H73 1.53, H74 1.53, Cl75 2.18, Ge46 2.42"}, "loewdin_charges_e": {"Ge46": 0.0, "Ge72": 0.5, "mean of all atoms": 0.03}, "gap_eV": {"r²SCAN+rVV10": 1.48, "HSE06-D3(BJ)": 1.83}, "band_edges_from_the_vacuum_eV": {"r²SCAN+rVV10": {"highest_filled": -4.93, "lowest_empty": -3.44}, "HSE06-D3(BJ)": {"highest_filled": -5.1, "lowest_empty": -3.28}}, "dipole_e_Å": -0.15}, {"state": "the arriving gas", "is": "an atom of H", "bonded_neighbours_Å": {"H76": "none"}, "loewdin_charges_e": {"H76": 0.0, "mean of all atoms": 0.0}, "moments_muB": {"molecule": 1.0, "H76": 1.0}}, {"state": "the path's start", "is": "a minimum", "energy_eV": -0.05, "lengths_Å": {"Ge72–H76": 3.08, "Ge72–Ge46": 2.42}, "stiff_vibrations_per_cm": [2107, 2126], "bonded_neighbours_Å": {"Ge46": "Ge72 2.42, Ge40 2.44, Ge39 2.44, Ge37 2.45", "Ge72": "H73 1.53, H74 1.53, Cl75 2.18, Ge46 2.42", "H76": "none"}, "loewdin_charges_e": {"Ge46": 0.0, "Ge72": 0.48, "H76": 0.01, "mean of all atoms": 0.03}, "moments_muB": {"cell": 1.0, "H76": 0.91}, "gap_eV": {"r²SCAN+rVV10": 1.48, "HSE06-D3(BJ)": 1.82}, "dipole_e_Å": -0.16}, {"state": "the saddle", "is": "a saddle", "energy_eV": 0.01, "lengths_Å": {"Ge72–H76": 2.0, "Ge72–Ge46": 2.48}, "angles_deg": {"Ge46–Ge72–H76": 175}, "imaginary_wavenumber_per_cm": 432, "stiff_vibrations_per_cm": [2050, 2100], "bonded_neighbours_Å": {"Ge46": "Ge40 2.44, Ge39 2.44, Ge37 2.44, Ge72 2.48", "Ge72": "H73 1.53, H74 1.53, Cl75 2.18, Ge46 2.48", "H76": "none"}, "loewdin_charges_e": {"Ge46": 0.01, "Ge72": 0.44, "H76": 0.01, "mean of all atoms": 0.03}, "moments_muB": {"cell": 1.0, "H76": 0.58}, "gap_eV": {"r²SCAN+rVV10": 0.94, "HSE06-D3(BJ)": 1.24}, "dipole_e_Å": -0.15}, {"state": "the path's end", "is": "a minimum", "energy_eV": -1.22, "lengths_Å": {"Ge72–H76": 1.52, "Ge72–Ge46": 3.64}, "stiff_vibrations_per_cm": [2153, 2173, 2178], "bonded_neighbours_Å": {"Ge46": "Ge39 2.43, Ge40 2.44, Ge37 2.44", "Ge72": "H73 1.52, H74 1.52, H76 1.52, Cl75 2.16", "H76": "Ge72 1.52"}, "loewdin_charges_e": {"Ge46": 0.01, "Ge72": 0.62, "H76": -0.03, "mean of all atoms": 0.03}, "moments_muB": {"cell": -1.0, "Ge46": -0.49}, "gap_eV": {"r²SCAN+rVV10": 0.63, "HSE06-D3(BJ)": 0.97}, "dipole_e_Å": 0.08}, {"state": "the surface after the step", "is": "a minimum", "bonded_neighbours_Å": {"Ge46": "Ge39 2.44, Ge40 2.44, Ge37 2.44"}, "loewdin_charges_e": {"Ge46": 0.02, "mean of all atoms": 0.03}, "moments_muB": {"cell": -1.0, "Ge46": -0.55}, "gap_eV": {"r²SCAN+rVV10": 0.57, "HSE06-D3(BJ)": 0.91}, "band_edges_from_the_vacuum_eV": {"r²SCAN+rVV10": {"highest_filled": -4.7, "lowest_empty": -4.13}, "HSE06-D3(BJ)": {"highest_filled": -4.86, "lowest_empty": -3.95}}, "dipole_e_Å": -0.01}, {"state": "the leaving gas", "is": "a molecule of GeH₃Cl", "lengths_Å": {"Ge72–H76": 1.52}, "stiff_vibrations_per_cm": [2170, 2185, 2186], "bonded_neighbours_Å": {"Ge72": "H74 1.52, H73 1.52, H76 1.52, Cl75 2.16", "H76": "Ge72 1.52"}, "loewdin_charges_e": {"Ge72": 0.65, "H76": -0.04, "mean of all atoms": 0.05}, "homo_lumo_gap_eV": {"r²SCAN+rVV10": 6.64, "HSE06-D3(BJ)": 7.31}}]}, "structures": {"about": "Positions in Å of the reacting groups and the atoms that hold them, with the vacuum along +z. The minima and saddles are r²SCAN+rVV10's. The slab is periodic in its plane, so two bonded atoms may be printed a cell apart.", "the path's start": "Ge37 2.00 8.08 14.06; Ge39 4.00 4.60 14.07; Ge40 6.01 8.08 14.03; Ge46 4.01 6.93 14.83; Ge72 4.14 7.00 17.25; H73 5.35 6.26 17.82; H74 4.06 8.41 17.82; Cl75 2.39 5.96 18.04; H76 4.10 7.08 20.32", "the saddle": "Ge37 2.00 8.08 14.07; Ge39 4.00 4.61 14.07; Ge40 6.01 8.08 14.03; Ge46 4.02 6.93 14.83; Ge72 4.20 7.05 17.30; H73 5.48 6.27 17.65; H74 4.13 8.54 17.63; Cl75 2.42 5.99 17.97; H76 4.51 7.24 19.26", "the path's end": "Ge37 2.00 8.07 14.07; Ge39 4.00 4.62 14.07; Ge40 6.00 8.08 14.05; Ge46 4.01 6.92 14.84; Ge72 4.48 7.25 18.44; H73 5.60 6.44 17.81; H74 4.30 8.61 17.79; Cl75 2.64 6.15 18.11; H76 4.62 7.35 19.95"}, "run_times": ["relaxations with the learned potential PET-MAD and D3(BJ) (75 atoms): 34 s on 8 vCPUs (AMD EPYC).", "r²SCAN+rVV10 relaxation, with the learned potential PET-MAD choosing the steps, 8 runs (71 to 76 atoms): 44 to 982 s each on 16 vCPUs (AMD EPYC, Intel Xeon).", "r²SCAN+rVV10 single point, with a search for lower electronic states, 11 runs (71 to 76 atoms): 96 to 665 s each on 16 vCPUs (AMD EPYC, Intel Xeon).", "search for the step's paths with the learned potential PET-MAD and D3(BJ) (76 atoms): 488 s on 16 vCPUs (AMD EPYC).", "starts for a second search with the learned potential PET-MAD and D3(BJ) (76 atoms): 83 s on 8 vCPUs (AMD EPYC).", "searches for saddles and their ends with a learned potential, and not DFT (76 atoms): 30 s on one shared H100.", "single points on a second search's paths with the learned potential PET-MAD and D3(BJ) (76 atoms): 38 s on 4 vCPUs (AMD EPYC).", "r²SCAN+rVV10 relaxation of a molecule in the DFT code, with the learned potential PET-MAD choosing the steps, 3 runs (1 to 5 atoms): 21 to 36 s each on 8 vCPUs (AMD EPYC).", "r²SCAN+rVV10 single point of a molecule in the DFT code, with a search for lower electronic states, 3 runs (1 to 5 atoms): 17 to 42 s each on 8 vCPUs (AMD EPYC).", "r²SCAN+rVV10 search for saddles and their ends in the DFT code, with the learned potential PET-MAD choosing the steps (76 atoms): 6,757 s on 16 vCPUs (Intel Xeon).", "search for the lowest product with the learned potential PET-MAD and D3(BJ) (76 atoms): 86 s on 16 vCPUs (AMD EPYC).", "first guesses at the step's saddles with the learned potential PET-MAD and D3(BJ) (76 atoms): 130 s on 16 vCPUs (AMD EPYC).", "relaxations with a learned potential, and not DFT (71 atoms): 5 s on one shared H100.", "checks of the proposed structures with the learned potential PET-MAD and D3(BJ) (76 atoms): 44 s on 8 vCPUs (AMD EPYC).", "rev-vdW-DF2 single point of a molecule in the DFT code, with a search for lower electronic states, 2 runs (1 to 5 atoms): 11 to 44 s each on 8 vCPUs (AMD EPYC, Intel Xeon).", "RPBE single point of a molecule in the DFT code, with a search for lower electronic states, 2 runs (1 to 5 atoms): 8 to 25 s each on 8 vCPUs (AMD EPYC, Intel Xeon).", "HSE06-D3(BJ) single point of a molecule in the DFT code, with a search for lower electronic states, 2 runs (1 to 5 atoms): 8 to 46 s each on 8 vCPUs (AMD EPYC, Intel Xeon).", "rev-vdW-DF2 single point, with a search for lower electronic states (75 atoms): 132 s on 16 vCPUs (Intel Xeon).", "RPBE single point, with a search for lower electronic states (75 atoms): 83 s on 16 vCPUs (AMD EPYC).", "HSE06-D3(BJ) single point, with a search for lower electronic states (75 atoms): 1,407 s on 16 vCPUs (Intel Xeon).", "rev-vdW-DF2 single points on 4 structures in the DFT code, with a search for lower electronic states (76 atoms): 533 s on 16 vCPUs (AMD EPYC).", "RPBE single points on 4 structures in the DFT code, with a search for lower electronic states (76 atoms): 982 s on 16 vCPUs (Intel Xeon).", "HSE06-D3(BJ) single points on 4 structures in the DFT code, with a search for lower electronic states (76 atoms): 83 s on one H100.", "r²SCAN+rVV10 force constants by finite differences in the DFT code, 5 runs (71 to 76 atoms): 536 to 4,554 s each on 16 vCPUs (AMD EPYC, Intel Xeon).", "r²SCAN+rVV10 force constants by finite differences in the DFT code, 2 runs (1 to 5 atoms): 29 to 214 s each on 8 vCPUs (AMD EPYC, Intel Xeon).", "single points of a molecule or a capped cluster in HSE06-D3(BJ), ωB97M-V, r²SCAN+rVV10, in a triple-zeta basis, in the DFT code, 7 runs (1 to 18 atoms): 4 to 42 s each on 8 vCPUs (AMD EPYC).", "CCSD(T) of a molecule or a capped cluster in a triple-zeta basis, with MP2 in a quadruple-zeta one, in the DFT code, 4 runs (17 to 18 atoms): 42 to 256 s each on 32 vCPUs (AMD EPYC, Intel Xeon).", "CCSD(T) of a molecule or a capped cluster in a triple-zeta basis, with MP2 in a quadruple-zeta one, in the DFT code, 2 runs (1 to 5 atoms): 3 to 9 s each on 8 vCPUs (AMD EPYC).", "CCSD(T) of a molecule or a capped cluster in a triple-zeta basis, with MP2 in a quadruple-zeta one, in the DFT code (13 atoms): 296 s on 16 vCPUs (Intel Xeon)."]}